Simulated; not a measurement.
{"formula": "CaAl2O4", "space_group": "P2_1/c", "property": "point defect", "of": {"defect": "Si on Al's site", "site": ["Al", "4e", 0.2255, 0.0591, 0.3682]}, "method": {"name": "HSE06 supercell at one k-point, with the atoms held where r²SCAN left them after a search in PBEsol, and corrected for its size", "program": "VASP 6.6.1, with our DFT code for the band gap and the permittivities, and pydefect 0.10.1 for the correction", "known_error": "Twenty donors' levels were 0.13 eV from measured ones on average, but the eight deeper than 0.1 eV were 0.3 off and the worst 1.2."}, "notes": ["Only the nearest neighbours are listed, so longer bonds may be left out.", "The remaining notes are on the crystal's structure and ground state.", "The measured crystal that matches it was made under high pressure, and may be only metastable at normal pressure.", "A real form can lie above another if it is made at high pressure or temperature. DFT can also misrank two forms, as r²SCAN puts rutile above anatase, and hcp Co above bcc.", "The gap in r²SCAN is typically 20 to 30% too narrow, by our tests."], "caution": "Some of these results are doubtful; see the notes after them.", "structure": {"cell": {"a": 7.937, "b": 8.604, "c": 10.274, "beta": 94.99}, "sites": [["Ca", "4e", 0.0008, 0.2141, 0.128], ["Ca", "4e", 0.4653, 0.2413, 0.1461], ["Al", "4e", 0.1787, 0.5559, 0.1388], ["Al", "4e", 0.2255, 0.0591, 0.3682], ["Al", "4e", 0.2934, 0.6081, 0.6162], ["Al", "4e", 0.304, 0.0976, 0.8901], ["O", "4e", 0.0212, 0.5156, 0.8301], ["O", "4e", 0.151, 0.7424, 0.0726], ["O", "4e", 0.2147, 0.0654, 0.0393], ["O", "4e", 0.23, 0.2442, 0.2921], ["O", "4e", 0.2712, 0.0777, 0.5376], ["O", "4e", 0.2844, 0.5752, 0.2974], ["O", "4e", 0.3495, 0.5665, 0.7824], ["O", "4e", 0.4886, 0.6578, 0.5612]], "relaxed_in": "r²SCAN", "starting_structure": "a measured one from the Crystallography Open Database"}, "values": {"host_band_gap_eV": 6.26, "stable_charges": [1, -1], "further_charges_may_be_stable": true, "transition_levels": [{"charges": "+1/-1", "above_valence_band_eV": 6.16, "below_conduction_band_eV": 0.1}]}, "ground_state": {"method": "r²SCAN", "program": "our DFT code", "energy_above_hull_meV_per_atom": 10, "magnetic_order": "none"}, "notes_on_the_results": {"notes": ["Charges from +1 to −1 were calculated, in a supercell of 112 atoms whose images lie 11.7 Å apart. There, at one mean-value k-point, away from Γ, VASP relaxed twelve defect structures with PBEsol, and then, with r²SCAN, the best at each charge that the defect held. A relaxation stops, often at its first step in the second functional, once it is predicted to gain under 4 meV more in the first or 8 meV in the second, and that gain is counted. One that runs out of steps may have up to 50 meV left. The size correction (after Kumagai and Oba) uses a static permittivity of 7.9 to 11.0 by axis. Of three sites it is on the one that is lowest at a charge of +1, by 0.03 and 0.12 eV in PBEsol. Its other charges were started only there, and on another site its levels may differ. Of the four sites that Al has, only three were calculated.", "VASP then ran HSE06 on two of the defect's structures and on the perfect cell, with the atoms held. Those are the states that were stable in r²SCAN or might become so, and the hybrid hasn't tested any other charge. The valence-band top is the perfect cell's highest level, moved by r²SCAN's step from its k-point to the true top, and the gap of 6.3 eV is HSE06's by our DFT code.", "As the Fermi level rises through the gap, the defect's charge goes from +1 to −1. (+1/−1) lies 6.16 eV above the valence-band top and 0.10 eV below the conduction-band bottom. It takes more than one electron at once, but there the charge 0 lies 0.03 eV higher by a hydrogen-like estimate, so near that a negative U isn't shown.", "Counting from the valence-band top, the study from r²SCAN's energies, in the same gap, has (+1/−1) at 6.15 eV.", "At a charge of +1, it has 4 O at 1.64 Å, where Al had 4 O at 1.75 to 1.78 Å. At a charge of −1, it has 3 O at 1.68 to 1.72 Å, where Al had 4 O at 1.75 to 1.78 Å (of which 1 O is now 2.88 Å away), and lies 0.3 Å off the site, and one O atom has moved 1.1 Å away from the defect's site.", "The level (+1/−1) lies so near the conduction-band bottom that the charge −1 may not be stable. HSE06 often makes so wide a gap too narrow, by a few tenths of an eV or, in the widest, by over 2 eV, so levels may lie further from one edge or both than is given, and one just inside the true gap may be missed.", "The remaining notes are on the crystal's structure and ground state.", "The crystal lies 10 meV per atom above another structure of this formula, one from the Materials Project in space group P2_1/m."]}, "run_times": {"this_property": ["Our DFT code, r²SCAN single point (56 atoms, 18 k-points): 10 s on 16 vCPUs (AMD EPYC).", "Our DFT code, HSE06 single point with band energies (56 atoms, 8 k-points, bands at 2 k-points): 3.9 min on 16 vCPUs (AMD EPYC).", "Our DFT code, r²SCAN single point with band energies (56 atoms, 36 k-points, bands at 4 k-points): 15 s on 16 vCPUs (AMD EPYC).", "Our DFT code, r²SCAN DFPT Γ-point phonons, permittivity and Born charges with their ground state (56 atoms, 18 k-points, further k-points of its own for the field's response): 2.3 min on 16 vCPUs (AMD EPYC).", "pydefect, finite-size charge corrections, 13 runs: 2 to 3 s each on 4 vCPUs, summing to 30 s.", "Its runs, timed or not, include those on the perfect crystal, and the semilocal search for the defect's structures."]}}